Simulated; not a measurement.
{"material": "Be on GaAs(110)", "family": "semiconductors under one contact", "design": {"semiconductor": "GaAs", "face": "(110)", "contact": "Be"}, "name": "Be on GaAs(110)", "semiconductor": "GaAs", "semiconductor_face": "(110)", "contact": "Be", "contact_structure": "hcp", "contact_space_group": "P6_3/mmc", "spin": "none, so any magnetic order is left out", "terminating_element": null, "segregated_element": null, "method": "Periodic cells of alternating semiconductor and contact, each with two interfaces and its own orientation of the contact, which takes the strain. The learned potential PET-MAD chose each cell's endings and arrangement. Our DFT code then relaxed all but the semiconductor's middle in r²SCAN (PAW, 480 eV). A barrier joins r²SCAN's Fermi level to the bulk's HSE06 band edges through the electrostatic potential in that middle, with spin–orbit coupling in the valence edge. It and the interface energy are means of the cell's two interfaces. The interface energy is against the bulk semiconductor and the strained contact, whose strain energy is the learned potential's, at the chemical potentials given, which are in the middle of any range that is left free, and against the pure element for any added atoms. That with no reservoir has each cell at the potentials that favour it least, of those that the two crystals allow. A relaxation has settled once its forces are under 0.12 eV/Å and the next step promises under 0.03 eV, or once they are under 0.35 eV/Å and two steps have gained under 0.03 eV.", "check_against_measurements": {"summary": "The calculated electron barriers were compared with 84 published values, for cleanly laid metals and a few silicides on 16 semiconductors, and their difference between two semiconductors under one contact was 0.42 eV off (root mean square), or 0.38 eV without two partly finished cases. Diamond, SiC, GaN and ZnO were then set aside, as their barriers had been 0.6 to 1.2 eV off in separate checks of changing the contact, and on the other eleven it was 0.30 eV off, against 0.58 eV for predicting none, with barriers that were 0.16 eV too low on average, and nearly 0.4 eV on ZnS, ZnTe and CdTe. The difference between two contacts on one III–V crystal was worse than predicting none, and so was that between two nitrides or other such compounds on Si or Ge. On Ge, counting a later comparison, six of the seven contacts that were calculated under 0.35 eV measure 0.49 to 0.60. The ordered alloys, InAs, GaSb, AlSb, AlP, BP, BAs, BeTe, CdSe, the polar faces of CdS, compound contacts on any of these but Si and Ge, hole barriers, interface energies and the effect of changing the face are unchecked.", "properties": {"electron barrier": {"bar": "missed, with an error in a change of 0.42 eV, against a bar of 0.40 and 1.50 for predicting no change, once two partly finished cases are counted", "least_change_taken_as_resolved": "0.45 eV"}}, "failed": {"a barrier's change between two contacts on one III–V crystal": "an error in a change of 0.22 eV, against a bar of 0.40 and 0.17 for predicting no change", "a barrier's change between two nitrides or other such compounds on Si or Ge": "an error in a change of 0.36 eV, against a bar of 0.40 and 0.26 for predicting no change"}}, "notes": ["arsenic's chemical potential is against its layers as r²SCAN relaxed them, which lie much further apart than in grey arsenic", "every interface is clean and at 0 K; the search lets the outer 3 to 4 Å of each crystal mix, which for a reactive metal can take up most or all of the contact, as that may be only 11 Å thick", "the search is short and can miss the lowest arrangement, and the barriers have no image lowering or band bending", "the k-mesh is shifted to leave out the zone's centre, so states at a band's very edge aren't sampled; a negative barrier means that the Fermi level lies in the band, and its size is rough", "VASP supplied the band edges' small steps from the k-mesh to the true extrema, and the spin–orbit shift"], "caution": "Some of these results are doubtful; see the notes after them.", "electron_barrier_eV": 0.4, "hole_barrier_eV": 0.83, "hse06_band_gap_eV": 1.23, "interface_energy_J_per_m2": 1.73, "interface_energy_with_no_reservoir_J_per_m2": 1.75, "values_are": "means over the cells", "cells_without_a_result": 0, "barrier_standard_error_eV": 0.11, "barrier_standard_error_is": "from these cells' scatter", "chemical_potentials_against_the_elements_eV": {"Ga": -0.45, "As": -0.45, "Be": 0.0}, "cells": [{"contact_face": "(0001)", "contact_strains_percent": [2.2, 0.2], "area_angstrom2": 90.9, "formula": "As52Be160Ga52", "electron_barrier_eV": 0.24, "hole_barrier_eV": 0.98, "interface_energy_J_per_m2": 1.68, "k_mesh": [4, 2, 1], "largest_force_eV_per_angstrom": 0.047, "relaxation_settled": true, "thickest_mixed_layer_angstrom": 0.0, "contact_atoms": 160, "contact_atoms_over_3.6_angstrom_from_the_semiconductors": 120, "structure_from_the_learned_potential": {"lattice_angstrom": [[8.019, 0.0, 0.0], [0.0, 11.341, 0.0], [1.252, 2.236, 40.698]], "species": ["Be", "Be", "Be", "Be", "Be", "Be", "Be", "Be", "Be", "Be", "Be", "Be", "Be", "Be", "Be", "Be", "Be", "Be", "Be", "Be", "Be", "Be", "Be", "Be", "Be", "Be", "Be", "Be", "Be", "Be", "Be", "Be", "Be", "Be", "Be", "Be", "Be", "Be", "Be", "Be", "Ga", "Ga", "Ga", "Ga", "As", "As", "As", "As", "As", "As", "As", "As", "Ga", "Ga", "Ga", "Ga", "Ga", "Ga", "Ga", "Ga", "As", "As", "As", "As", "Ga", "As", "Ga", "As", "Ga", "As", "Ga", "As", "Ga", "As", "Ga", "As", "Ga", "As", "Ga", "As", "Ga", "As", "Ga", "As", "Ga", "As", "Ga", "As", "Ga", "As", "Ga", "As", "Ga", "As", "Ga", "As", "Ga", "As", "Ga", "As", "Ga", "As", "Ga", "As", "Ga", "As", "Ga", "As", "Ga", "As", "Ga", "As", "Ga", "As", "Ga", "As", "Ga", "As", "Ga", "As", "As", "As", "As", "As", "Ga", "Ga", "Ga", "Ga", "Ga", "Ga", "Ga", "Ga", "As", "As", "As", "As", "As", "As", "As", "As", "Ga", "Ga", "Ga", "Ga", "Be", "Be", "Be", "Be", "Be", "Be", "Be", "Be", "Be", "Be", "Be", "Be", "Be", "Be", "Be", "Be", "Be", "Be", "Be", "Be", "Be", "Be", "Be", "Be", "Be", "Be", "Be", "Be", "Be", "Be", "Be", "Be", "Be", "Be", "Be", "Be", "Be", "Be", "Be", "Be", "Be", "Be", "Be", "Be", "Be", "Be", "Be", "Be", "Be", "Be", "Be", "Be", "Be", "Be", "Be", "Be", "Be", "Be", "Be", "Be", "Be", "Be", "Be", "Be", "Be", "Be", "Be", "Be", "Be", "Be", "Be", "Be", "Be", "Be", "Be", "Be", "Be", "Be", "Be", "Be", "Be", "Be", "Be", "Be", "Be", "Be", "Be", "Be", "Be", "Be", "Be", "Be", "Be", "Be", "Be", "Be", "Be", "Be", "Be", "Be", "Be", "Be", "Be", "Be", "Be", "Be", "Be", "Be", "Be", "Be", "Be", "Be", "Be", "Be", "Be", "Be", "Be", "Be", "Be", "Be"], "cartesian_positions_angstrom": [[1.728, 1.635, -15.938], [5.738, 1.635, -15.938], [5.71, 8.434, -15.912], [1.7, 8.434, -15.912], [3.71, 7.306, -15.906], [7.72, 7.306, -15.906], [5.724, 6.194, -15.883], [1.714, 6.194, -15.883], [7.727, 5.057, -15.881], [3.718, 5.057, -15.881], [3.715, 2.776, -15.88], [7.725, 2.776, -15.88], [3.712, 9.584, -15.876], [7.722, 9.584, -15.876], [1.709, 3.917, -15.866], [3.737, 0.505, -15.867], [7.747, 0.505, -15.867], [5.719, 3.917, -15.866], [1.715, 10.719, -15.857], [5.725, 10.719, -15.857], [5.052, 2.718, -14.168], [1.043, 2.718, -14.168], [3.026, 8.387, -14.156], [7.036, 8.387, -14.156], [2.996, 1.644, -14.125], [7.005, 1.644, -14.125], [5.051, 7.298, -14.116], [1.042, 7.298, -14.116], [1.046, 0.549, -14.08], [5.056, 0.549, -14.08], [3.022, 6.198, -14.07], [7.031, 6.198, -14.07], [3.043, 3.915, -14.07], [7.052, 3.915, -14.07], [5.051, 9.605, -14.071], [1.041, 9.605, -14.071], [5.015, 5.057, -14.032], [1.005, 5.057, -14.032], [3.068, 10.752, -14.021], [7.078, 10.752, -14.021], [5.924, 8.34, -12.048], [6.101, 2.696, -12.042], [2.091, 2.696, -12.042], [1.914, 8.34, -12.048], [3.897, 9.88, -12.022], [7.907, 9.88, -12.022], [0.115, 4.247, -12.009], [4.124, 4.247, -12.009], [6.079, 1.388, -10.015], [2.069, 1.388, -10.015], [5.96, 7.067, -10.004], [1.95, 7.067, -10.004], [4.069, 11.345, -10.015], [0.059, 11.345, -10.015], [7.968, 5.686, -10.006], [3.959, 5.686, -10.006], [6.011, 2.838, -8.009], [2.002, 2.838, -8.009], [2.014, 8.515, -8.004], [6.024, 8.515, -8.004], [8.01, 4.245, -8.031], [4.0, 4.245, -8.031], [4.024, 9.918, -8.03], [0.015, 9.918, -8.03], [0.0, 0.0, -6.015], [6.015, 7.088, -6.015], [0.0, 5.671, -6.015], [6.015, 1.418, -6.015], [4.01, 0.0, -6.015], [2.005, 7.088, -6.015], [4.01, 5.671, -6.015], [2.005, 1.418, -6.015], [2.005, 2.835, -4.01], [0.0, 9.924, -4.01], [2.005, 8.506, -4.01], [0.0, 4.253, -4.01], [6.015, 2.835, -4.01], [4.01, 9.924, -4.01], [6.015, 8.506, -4.01], [4.01, 4.253, -4.01], [4.01, 5.671, -2.005], [2.005, 1.418, -2.005], [4.01, 11.341, -2.005], [2.005, 7.088, -2.005], [8.019, 5.671, -2.005], [6.015, 1.418, -2.005], [8.019, 11.341, -2.005], [6.015, 7.088, -2.005], [6.015, 8.506, 0.0], [4.01, 4.253, 0.0], [6.015, 2.835, 0.0], [4.01, 9.924, 0.0], [2.005, 8.506, 0.0], [0.0, 4.253, 0.0], [2.005, 2.835, 0.0], [0.0, 9.924, 0.0], [0.0, 0.0, 2.005], [6.015, 7.088, 2.005], [0.0, 5.671, 2.005], [6.015, 1.418, 2.005], [4.01, 0.0, 2.005], [2.005, 7.088, 2.005], [4.01, 5.671, 2.005], [2.005, 1.418, 2.005], [2.005, 2.835, 4.01], [0.0, 9.924, 4.01], [2.005, 8.506, 4.01], [0.0, 4.253, 4.01], [6.015, 2.835, 4.01], [4.01, 9.924, 4.01], [6.015, 8.506, 4.01], [4.01, 4.253, 4.01], [4.01, 5.671, 6.015], [2.005, 1.418, 6.015], [4.01, 0.0, 6.015], [2.005, 7.088, 6.015], [0.0, 5.671, 6.015], [6.015, 1.418, 6.015], [0.0, 0.0, 6.015], [6.015, 7.088, 6.015], [3.996, 4.249, 8.03], [8.005, 4.248, 8.03], [0.009, 9.912, 8.029], [4.019, 9.912, 8.029], [6.006, 2.845, 8.002], [1.996, 2.845, 8.002], [6.017, 8.504, 8.011], [2.007, 8.504, 8.011], [4.068, 11.355, 10.001], [0.058, 11.355, 10.001], [3.949, 5.673, 10.018], [7.959, 5.673, 10.018], [6.076, 1.392, 10.0], [2.066, 1.392, 10.0], [1.939, 7.056, 10.021], [5.949, 7.056, 10.021], [7.908, 9.926, 12.01], [3.898, 9.926, 12.01], [4.118, 4.197, 12.019], [0.108, 4.197, 12.019], [5.93, 8.372, 12.042], [1.921, 8.372, 12.042], [2.088, 2.661, 12.045], [6.098, 2.661, 12.045], [4.944, 5.06, 14.02], [0.934, 5.06, 14.02], [7.005, 10.702, 14.04], [2.996, 10.702, 14.04], [0.961, 9.555, 14.07], [2.96, 3.905, 14.07], [4.971, 9.555, 14.07], [6.97, 3.905, 14.07], [0.98, 0.502, 14.065], [4.99, 0.502, 14.065], [6.963, 6.193, 14.08], [2.954, 6.193, 14.08], [2.957, 1.605, 14.114], [6.966, 1.605, 14.114], [1.008, 7.29, 14.123], [5.018, 7.29, 14.123], [4.986, 2.692, 14.154], [0.976, 2.692, 14.154], [2.958, 8.36, 14.17], [6.968, 8.36, 14.17], [2.284, 5.02, 15.857], [6.294, 5.02, 15.857], [4.272, 6.148, 15.867], [2.29, 9.559, 15.869], [0.263, 6.148, 15.867], [6.3, 9.559, 15.869], [4.297, 3.886, 15.876], [0.288, 3.886, 15.876], [4.294, 8.42, 15.881], [0.284, 8.42, 15.881], [0.284, 10.7, 15.883], [4.294, 10.7, 15.883], [6.295, 0.495, 15.882], [2.285, 0.495, 15.882], [4.298, 1.608, 15.904], [0.288, 1.608, 15.904], [2.299, 2.735, 15.912], [6.309, 2.735, 15.912], [6.283, 7.278, 15.939], [2.273, 7.278, 15.939], [4.978, 2.75, 17.679], [0.968, 2.75, 17.679], [6.984, 3.882, 17.665], [4.975, 5.018, 17.664], [2.974, 3.882, 17.665], [0.965, 5.018, 17.664], [6.978, 6.148, 17.68], [4.967, 7.281, 17.687], [2.968, 6.148, 17.68], [0.958, 7.281, 17.687], [6.974, 8.418, 17.678], [4.971, 9.553, 17.662], [2.964, 8.418, 17.678], [0.961, 9.553, 17.662], [6.982, 10.691, 17.666], [4.98, 0.48, 17.679], [2.972, 10.691, 17.666], [0.97, 0.48, 17.679], [6.983, 1.613, 17.691], [2.973, 1.613, 17.691], [4.292, 3.881, 19.454], [0.282, 3.881, 19.454], [6.294, 5.015, 19.452], [4.29, 6.148, 19.46], [2.284, 5.015, 19.452], [0.28, 6.148, 19.46], [6.294, 7.282, 19.47], [4.288, 8.418, 19.454], [2.285, 7.282, 19.47], [0.279, 8.418, 19.454], [6.293, 9.552, 19.448], [4.29, 10.687, 19.457], [2.283, 9.552, 19.448], [0.28, 10.687, 19.457], [6.297, 0.478, 19.461], [4.293, 1.613, 19.463], [2.288, 0.478, 19.461], [0.283, 1.613, 19.463], [6.298, 2.748, 19.461], [2.288, 2.748, 19.461], [4.973, 2.746, 21.242], [0.964, 2.746, 21.242], [6.978, 3.88, 21.229], [4.974, 5.015, 21.243], [2.969, 3.88, 21.229], [0.964, 5.015, 21.243], [6.978, 6.149, 21.249], [4.97, 7.283, 21.243], [2.968, 6.149, 21.249], [0.961, 7.283, 21.243], [6.974, 8.416, 21.239], [4.97, 9.55, 21.235], [2.964, 8.416, 21.239], [0.96, 9.55, 21.235], [6.975, 10.686, 21.235], [4.973, 0.477, 21.244], [2.966, 10.686, 21.235], [0.963, 0.477, 21.244], [6.98, 1.612, 21.249], [2.97, 1.612, 21.249], [4.294, 3.876, 23.011], [0.285, 3.876, 23.011], [6.298, 5.012, 23.02], [4.291, 6.148, 23.037], [2.288, 5.012, 23.02], [0.281, 6.148, 23.037], [6.289, 7.286, 23.033], [4.282, 8.416, 23.019], [2.279, 7.286, 23.033], [0.272, 8.416, 23.019], [6.289, 9.549, 23.007], [4.283, 10.686, 23.019], [2.279, 9.549, 23.007], [0.273, 10.686, 23.019], [6.288, 0.477, 23.033], [4.288, 1.613, 23.035], [2.278, 0.477, 23.033], [0.278, 1.613, 23.035], [6.295, 2.743, 23.02], [2.285, 2.743, 23.02]]}, "structure_relaxed_in_r2scan": {"lattice_angstrom": [[8.019, 0.0, 0.0], [0.0, 11.341, 0.0], [1.276, 2.249, 40.719]], "species": ["Be", "Be", "Be", "Be", "Be", "Be", "Be", "Be", "Be", "Be", "Be", "Be", "Be", "Be", "Be", "Be", "Be", "Be", "Be", "Be", "Be", "Be", "Be", "Be", "Be", "Be", "Be", "Be", "Be", "Be", "Be", "Be", "Be", "Be", "Be", "Be", "Be", "Be", "Be", "Be", "Ga", "Ga", "Ga", "Ga", "As", "As", "As", "As", "As", "As", "As", "As", "Ga", "Ga", "Ga", "Ga", "Ga", "Ga", "Ga", "Ga", "As", "As", "As", "As", "Ga", "As", "Ga", "As", "Ga", "As", "Ga", "As", "Ga", "As", "Ga", "As", "Ga", "As", "Ga", "As", "Ga", "As", "Ga", "As", "Ga", "As", "Ga", "As", "Ga", "As", "Ga", "As", "Ga", "As", "Ga", "As", "Ga", "As", "Ga", "As", "Ga", "As", "Ga", "As", "Ga", "As", "Ga", "As", "Ga", "As", "Ga", "As", "Ga", "As", "Ga", "As", "Ga", "As", "Ga", "As", "As", "As", "As", "As", "Ga", "Ga", "Ga", "Ga", "Ga", "Ga", "Ga", "Ga", "As", "As", "As", "As", "As", "As", "As", "As", "Ga", "Ga", "Ga", "Ga", "Be", "Be", "Be", "Be", "Be", "Be", "Be", "Be", "Be", "Be", "Be", "Be", "Be", "Be", "Be", "Be", "Be", "Be", "Be", "Be", "Be", "Be", "Be", "Be", "Be", "Be", "Be", "Be", "Be", "Be", "Be", "Be", "Be", "Be", "Be", "Be", "Be", "Be", "Be", "Be", "Be", "Be", "Be", "Be", "Be", "Be", "Be", "Be", "Be", "Be", "Be", "Be", "Be", "Be", "Be", "Be", "Be", "Be", "Be", "Be", "Be", "Be", "Be", "Be", "Be", "Be", "Be", "Be", "Be", "Be", "Be", "Be", "Be", "Be", "Be", "Be", "Be", "Be", "Be", "Be", "Be", "Be", "Be", "Be", "Be", "Be", "Be", "Be", "Be", "Be", "Be", "Be", "Be", "Be", "Be", "Be", "Be", "Be", "Be", "Be", "Be", "Be", "Be", "Be", "Be", "Be", "Be", "Be", "Be", "Be", "Be", "Be", "Be", "Be", "Be", "Be", "Be", "Be", "Be", "Be"], "cartesian_positions_angstrom": [[1.726, 1.636, -15.934], [5.735, 1.636, -15.934], [5.698, 8.433, -15.928], [1.689, 8.433, -15.928], [3.695, 7.31, -15.926], [7.705, 7.31, -15.926], [5.723, 6.196, -15.892], [1.713, 6.196, -15.892], [7.73, 5.056, -15.871], [3.72, 5.056, -15.871], [3.712, 2.774, -15.901], [7.721, 2.774, -15.901], [3.699, 9.579, -15.878], [7.709, 9.579, -15.878], [1.704, 3.919, -15.882], [3.729, 0.509, -15.881], [7.739, 0.509, -15.881], [5.714, 3.919, -15.882], [1.699, 10.713, -15.854], [5.709, 10.713, -15.854], [5.05, 2.738, -14.184], [1.04, 2.738, -14.184], [3.008, 8.404, -14.182], [7.018, 8.404, -14.182], [3.001, 1.647, -14.12], [7.01, 1.647, -14.12], [5.045, 7.297, -14.119], [1.035, 7.297, -14.119], [1.035, 0.556, -14.09], [5.045, 0.556, -14.09], [3.021, 6.202, -14.092], [7.031, 6.202, -14.092], [3.041, 3.907, -14.099], [7.05, 3.907, -14.099], [5.026, 9.596, -14.095], [1.016, 9.596, -14.094], [5.021, 5.054, -14.026], [1.012, 5.054, -14.026], [3.059, 10.749, -14.021], [7.069, 10.749, -14.021], [5.922, 8.365, -12.061], [6.131, 2.704, -12.051], [2.121, 2.704, -12.051], [1.912, 8.365, -12.061], [3.906, 9.869, -11.965], [7.916, 9.869, -11.965], [0.128, 4.205, -11.954], [4.137, 4.205, -11.954], [6.087, 1.396, -10.0], [2.077, 1.396, -10.0], [5.97, 7.077, -10.0], [1.96, 7.077, -10.0], [4.073, 11.355, -10.009], [0.064, 11.355, -10.009], [7.983, 5.695, -10.008], [3.973, 5.695, -10.008], [6.022, 2.842, -8.02], [2.013, 2.842, -8.02], [2.007, 8.517, -8.016], [6.017, 8.517, -8.016], [8.021, 4.254, -8.019], [4.011, 4.254, -8.019], [4.019, 9.924, -8.015], [0.009, 9.924, -8.015], [0.0, 0.0, -6.015], [6.015, 7.088, -6.015], [0.0, 5.671, -6.015], [6.015, 1.418, -6.015], [4.01, 0.0, -6.015], [2.005, 7.088, -6.015], [4.01, 5.671, -6.015], [2.005, 1.418, -6.015], [2.005, 2.835, -4.01], [0.0, 9.924, -4.01], [2.005, 8.506, -4.01], [0.0, 4.253, -4.01], [6.015, 2.835, -4.01], [4.01, 9.924, -4.01], [6.015, 8.506, -4.01], [4.01, 4.253, -4.01], [4.01, 5.671, -2.005], [2.005, 1.418, -2.005], [4.01, 11.341, -2.005], [2.005, 7.088, -2.005], [8.019, 5.671, -2.005], [6.015, 1.418, -2.005], [8.019, 11.341, -2.005], [6.015, 7.088, -2.005], [6.015, 8.506, 0.0], [4.01, 4.253, 0.0], [6.015, 2.835, 0.0], [4.01, 9.924, 0.0], [2.005, 8.506, 0.0], [0.0, 4.253, 0.0], [2.005, 2.835, 0.0], [0.0, 9.924, 0.0], [0.0, 0.0, 2.005], [6.015, 7.088, 2.005], [0.0, 5.671, 2.005], [6.015, 1.418, 2.005], [4.01, 0.0, 2.005], [2.005, 7.088, 2.005], [4.01, 5.671, 2.005], [2.005, 1.418, 2.005], [2.005, 2.835, 4.01], [0.0, 9.924, 4.01], [2.005, 8.506, 4.01], [0.0, 4.253, 4.01], [6.015, 2.835, 4.01], [4.01, 9.924, 4.01], [6.015, 8.506, 4.01], [4.01, 4.253, 4.01], [4.01, 5.671, 6.015], [2.005, 1.418, 6.015], [4.01, 0.0, 6.015], [2.005, 7.088, 6.015], [0.0, 5.671, 6.015], [6.015, 1.418, 6.015], [0.0, 0.0, 6.015], [6.015, 7.088, 6.015], [4.0, 4.239, 8.011], [8.009, 4.239, 8.011], [-0.004, 9.91, 8.015], [4.006, 9.91, 8.015], [6.011, 2.836, 8.017], [2.001, 2.836, 8.017], [6.004, 8.502, 8.021], [1.995, 8.502, 8.021], [4.044, 11.345, 10.005], [0.034, 11.345, 10.005], [3.942, 5.663, 10.006], [7.952, 5.663, 10.006], [6.058, 1.382, 9.993], [2.048, 1.382, 9.993], [1.929, 7.04, 9.99], [5.939, 7.04, 9.99], [7.882, 9.839, 11.944], [3.872, 9.839, 11.944], [4.103, 4.169, 11.959], [0.094, 4.169, 11.959], [5.889, 8.347, 12.037], [1.88, 8.347, 12.037], [2.084, 2.669, 12.051], [6.094, 2.669, 12.051], [4.948, 5.058, 14.008], [0.939, 5.058, 14.008], [6.991, 10.702, 14.017], [2.981, 10.702, 14.017], [0.952, 9.561, 14.087], [2.978, 3.909, 14.082], [4.961, 9.561, 14.087], [6.988, 3.909, 14.082], [0.977, 0.509, 14.083], [4.987, 0.509, 14.083], [6.962, 6.203, 14.084], [2.953, 6.203, 14.084], [2.959, 1.603, 14.111], [6.969, 1.603, 14.111], [0.992, 7.296, 14.108], [5.002, 7.296, 14.108], [4.995, 2.71, 14.174], [0.985, 2.71, 14.174], [2.954, 8.387, 14.171], [6.963, 8.387, 14.171], [2.293, 5.021, 15.85], [6.302, 5.021, 15.85], [4.272, 6.157, 15.87], [2.286, 9.569, 15.866], [0.262, 6.157, 15.87], [6.296, 9.569, 15.866], [4.302, 3.888, 15.866], [0.292, 3.888, 15.866], [4.289, 8.422, 15.886], [0.279, 8.422, 15.886], [0.272, 10.705, 15.862], [4.282, 10.705, 15.862], [6.288, 0.506, 15.885], [2.278, 0.506, 15.885], [4.308, 1.619, 15.915], [0.298, 1.619, 15.915], [2.304, 2.744, 15.916], [6.314, 2.744, 15.916], [6.275, 7.282, 15.922], [2.265, 7.282, 15.922], [4.983, 2.748, 17.679], [0.973, 2.748, 17.679], [6.988, 3.893, 17.656], [4.978, 5.027, 17.647], [2.978, 3.893, 17.656], [0.968, 5.027, 17.647], [6.978, 6.153, 17.674], [4.967, 7.29, 17.683], [2.969, 6.153, 17.674], [0.958, 7.29, 17.683], [6.976, 8.424, 17.675], [4.968, 9.557, 17.653], [2.966, 8.424, 17.675], [0.958, 9.557, 17.653], [6.978, 10.696, 17.65], [4.981, 0.491, 17.678], [2.968, 10.696, 17.65], [0.971, 0.491, 17.678], [6.983, 1.618, 17.69], [2.973, 1.618, 17.69], [4.296, 3.889, 19.447], [0.286, 3.889, 19.447], [6.301, 5.021, 19.45], [4.294, 6.155, 19.46], [2.291, 5.021, 19.45], [0.284, 6.155, 19.46], [6.297, 7.29, 19.471], [4.294, 8.425, 19.458], [2.288, 7.29, 19.471], [0.284, 8.425, 19.458], [6.298, 9.556, 19.447], [4.293, 10.691, 19.449], [2.289, 9.556, 19.447], [0.283, 10.691, 19.449], [6.298, 0.489, 19.464], [4.301, 1.622, 19.474], [2.288, 0.489, 19.464], [0.291, 1.622, 19.474], [6.302, 2.752, 19.464], [2.292, 2.752, 19.464], [4.982, 2.752, 21.252], [0.972, 2.752, 21.252], [6.986, 3.89, 21.235], [4.977, 5.022, 21.239], [2.977, 3.89, 21.235], [0.968, 5.022, 21.239], [6.984, 6.154, 21.254], [4.979, 7.29, 21.259], [2.974, 6.154, 21.254], [0.97, 7.29, 21.259], [6.983, 8.427, 21.248], [4.973, 9.559, 21.233], [2.973, 8.427, 21.248], [0.963, 9.558, 21.233], [6.982, 10.69, 21.237], [4.978, 0.487, 21.256], [2.973, 10.69, 21.237], [0.969, 0.487, 21.256], [6.983, 1.619, 21.263], [2.973, 1.619, 21.263], [4.306, 3.89, 23.023], [0.297, 3.89, 23.023], [6.308, 5.022, 23.028], [4.303, 6.156, 23.047], [2.298, 5.022, 23.028], [0.294, 6.156, 23.047], [6.304, 7.294, 23.057], [4.294, 8.431, 23.031], [2.295, 7.294, 23.057], [0.284, 8.431, 23.032], [6.3, 9.557, 23.019], [4.293, 10.687, 23.026], [2.291, 9.557, 23.019], [0.283, 10.687, 23.026], [6.297, 0.49, 23.049], [4.299, 1.625, 23.063], [2.287, 0.49, 23.049], [0.29, 1.625, 23.063], [6.306, 2.753, 23.039], [2.296, 2.753, 23.039]]}}, {"contact_face": "(10-11)", "contact_strains_percent": [0.2, -1.4], "area_angstrom2": 45.5, "formula": "As26Be80Ga25", "electron_barrier_eV": 0.57, "hole_barrier_eV": 0.65, "interface_energy_J_per_m2": 1.68, "rough_electron_barriers_at_the_semiconductors_upper_and_lower_faces_from_the_field_in_its_middle_eV": [0.25, 0.9], "k_mesh": [4, 4, 1], "largest_force_eV_per_angstrom": 0.054, "relaxation_settled": true, "thickest_mixed_layer_angstrom": 0.2, "contact_atoms": 80, "contact_atoms_over_3.6_angstrom_from_the_semiconductors": 57, "structure_from_the_learned_potential": {"lattice_angstrom": [[4.01, 5.671, 0.0], [-4.01, 5.671, 0.0], [2.432, -0.8, 39.94]], "species": ["Be", "Be", "Be", "Be", "Be", "Be", "Be", "Be", "Be", "Be", "Be", "Be", "Be", "Be", "Be", "Be", "Be", "Be", "Be", "Ga", "As", "Be", "As", "As", "As", "Ga", "Ga", "Ga", "Ga", "As", "As", "Ga", "As", "Ga", "As", "Ga", "As", "Ga", "As", "Ga", "As", "Ga", "As", "Ga", "As", "Ga", "As", "Ga", "As", "Ga", "As", "Ga", "As", "Ga", "As", "Ga", "As", "Ga", "As", "As", "As", "Ga", "Ga", "Ga", "Ga", "As", "As", "As", "Ga", "Ga", "As", "Be", "Be", "Be", "Be", "Be", "Be", "Be", "Be", "Be", "Be", "Be", "Be", "Be", "Be", "Be", "Be", "Be", "Be", "Be", "Be", "Be", "Be", "Be", "Be", "Be", "Be", "Be", "Be", "Be", "Be", "Be", "Be", "Be", "Be", "Be", "Be", "Be", "Be", "Be", "Be", "Be", "Be", "Be", "Be", "Be", "Be", "Be", "Be", "Be", "Be", "Be", "Be", "Be", "Be", "Be", "Be", "Be", "Be", "Be", "Be"], "cartesian_positions_angstrom": [[-1.871, 7.512, -15.772], [2.142, 6.398, -15.71], [-1.89, 2.972, -15.658], [2.156, 4.091, -15.649], [-1.864, 5.225, -15.631], [0.291, 9.797, -15.417], [0.28, 7.504, -15.402], [0.265, 2.994, -15.385], [0.301, 0.706, -15.384], [0.309, 5.274, -15.381], [-0.94, 1.814, -14.021], [-0.973, 6.406, -13.984], [3.083, 5.243, -13.942], [-0.906, 8.62, -13.913], [-0.913, 4.154, -13.915], [-2.733, 7.541, -13.812], [1.248, 6.491, -13.727], [1.222, 4.101, -13.679], [-2.851, 5.321, -13.649], [1.984, 8.238, -12.086], [0.034, 9.847, -12.009], [-1.978, 8.534, -11.902], [0.05, 4.091, -11.808], [-2.002, 7.16, -10.139], [2.004, 7.048, -9.97], [0.037, 11.361, -10.005], [-0.047, 5.731, -9.97], [-2.007, 8.485, -8.058], [2.017, 8.517, -8.004], [0.006, 9.916, -8.023], [0.002, 4.255, -8.008], [0.0, 0.0, -6.015], [-2.005, 7.088, -6.015], [0.0, 5.671, -6.015], [2.005, 7.088, -6.015], [2.005, 2.835, -4.01], [0.0, 9.924, -4.01], [-2.005, 2.835, -4.01], [0.0, 4.253, -4.01], [-4.01, 5.671, -2.005], [-2.005, 7.088, -2.005], [0.0, 5.671, -2.005], [2.005, 7.088, -2.005], [2.005, 2.835, 0.0], [0.0, 9.924, 0.0], [-2.005, 2.835, 0.0], [0.0, 4.253, 0.0], [0.0, 0.0, 2.005], [-2.005, 7.088, 2.005], [0.0, 5.671, 2.005], [2.005, 7.088, 2.005], [-2.005, 8.506, 4.01], [0.0, 9.924, 4.01], [-2.005, 2.835, 4.01], [0.0, 4.253, 4.01], [0.0, 0.0, 6.015], [-2.005, 7.088, 6.015], [0.0, 5.671, 6.015], [2.005, 7.088, 6.015], [0.014, 9.914, 8.016], [-0.014, 4.244, 8.039], [-2.0, 8.524, 8.005], [2.001, 8.494, 8.01], [0.041, 11.329, 10.003], [-0.056, 5.688, 10.01], [2.022, 6.999, 9.998], [-2.031, 7.124, 10.038], [0.124, 9.857, 11.959], [2.027, 8.257, 12.04], [-1.965, 8.462, 12.075], [0.014, 4.346, 12.137], [-0.944, 5.591, 13.893], [-0.958, 10.171, 13.931], [2.996, 6.732, 13.979], [-0.96, 3.306, 13.993], [-0.993, 7.818, 14.089], [-2.858, 4.494, 14.133], [1.21, 5.575, 14.202], [-2.789, 6.758, 14.228], [1.243, 3.29, 14.321], [1.219, 7.821, 14.289], [-0.042, 11.274, 15.626], [-0.042, 6.693, 15.624], [-0.047, 8.998, 15.626], [-0.051, 2.179, 15.632], [-0.033, 4.455, 15.67], [-1.894, 5.586, 15.928], [2.121, 4.45, 15.953], [-1.897, 3.326, 15.956], [2.117, 6.736, 15.98], [-1.894, 7.828, 16.02], [0.872, 5.584, 17.374], [0.868, 3.318, 17.372], [-3.145, 6.704, 17.369], [0.865, 10.123, 17.366], [0.865, 7.859, 17.364], [3.034, 5.585, 17.667], [-0.977, 8.988, 17.675], [-0.976, 6.71, 17.682], [-0.978, 4.451, 17.666], [-0.98, 2.188, 17.683], [1.799, 4.449, 19.091], [-2.215, 7.851, 19.087], [-2.212, 5.581, 19.091], [-2.214, 3.317, 19.091], [1.796, 6.717, 19.089], [-0.05, 10.118, 19.38], [-0.051, 7.852, 19.384], [-0.048, 5.584, 19.388], [-0.051, 3.315, 19.38], [-0.05, 1.046, 19.385], [-1.282, 8.985, 20.814], [-1.286, 6.717, 20.803], [-1.28, 4.447, 20.808], [-1.284, 2.179, 20.808], [2.729, 5.581, 20.805], [0.876, 8.987, 21.097], [0.88, 6.714, 21.107], [0.882, 4.443, 21.105], [0.881, 2.183, 21.099], [-3.128, 5.579, 21.107], [-0.353, 7.855, 22.522], [-0.363, 5.562, 22.508], [-0.352, 3.31, 22.538], [-0.355, 1.052, 22.509], [-0.357, 10.121, 22.538], [1.814, 7.855, 22.824], [1.805, 5.571, 22.828], [1.809, 3.308, 22.825], [-2.198, 6.722, 22.827], [-2.206, 4.441, 22.816]]}, "structure_relaxed_in_r2scan": {"lattice_angstrom": [[4.01, 5.671, 0.0], [-4.01, 5.671, 0.0], [2.416, -0.762, 39.926]], "species": ["Be", "Be", "Be", "Be", "Be", "Be", "Be", "Be", "Be", "Be", "Be", "Be", "Be", "Be", "Be", "Be", "Be", "Be", "Be", "Ga", "As", "Be", "As", "As", "As", "Ga", "Ga", "Ga", "Ga", "As", "As", "Ga", "As", "Ga", "As", "Ga", "As", "Ga", "As", "Ga", "As", "Ga", "As", "Ga", "As", "Ga", "As", "Ga", "As", "Ga", "As", "Ga", "As", "Ga", "As", "Ga", "As", "Ga", "As", "As", "As", "Ga", "Ga", "Ga", "Ga", "As", "As", "As", "Ga", "Ga", "As", "Be", "Be", "Be", "Be", "Be", "Be", "Be", "Be", "Be", "Be", "Be", "Be", "Be", "Be", "Be", "Be", "Be", "Be", "Be", "Be", "Be", "Be", "Be", "Be", "Be", "Be", "Be", "Be", "Be", "Be", "Be", "Be", "Be", "Be", "Be", "Be", "Be", "Be", "Be", "Be", "Be", "Be", "Be", "Be", "Be", "Be", "Be", "Be", "Be", "Be", "Be", "Be", "Be", "Be", "Be", "Be", "Be", "Be", "Be", "Be"], "cartesian_positions_angstrom": [[-1.884, 7.486, -15.761], [2.134, 6.387, -15.7], [-1.896, 2.945, -15.65], [2.157, 4.083, -15.653], [-1.866, 5.202, -15.623], [0.282, 9.785, -15.393], [0.275, 7.488, -15.354], [0.271, 2.988, -15.353], [0.302, 0.681, -15.364], [0.294, 5.248, -15.387], [-0.951, 1.791, -14.016], [-1.0, 6.395, -13.971], [3.061, 5.224, -13.94], [-0.956, 8.609, -13.942], [-0.926, 4.116, -13.905], [-2.746, 7.538, -13.797], [1.245, 6.447, -13.709], [1.223, 4.078, -13.699], [-2.861, 5.334, -13.641], [1.984, 8.26, -12.095], [0.038, 9.851, -11.986], [-1.97, 8.548, -11.92], [0.082, 4.115, -11.793], [-1.994, 7.186, -10.116], [2.024, 7.068, -9.952], [0.058, 11.376, -9.998], [-0.037, 5.76, -9.968], [-2.005, 8.494, -8.053], [2.019, 8.526, -8.001], [0.009, 9.926, -8.014], [0.006, 4.269, -8.011], [0.0, 0.0, -6.015], [-2.005, 7.088, -6.015], [0.0, 5.671, -6.015], [2.005, 7.088, -6.015], [2.005, 2.835, -4.01], [0.0, 9.924, -4.01], [-2.005, 2.835, -4.01], [0.0, 4.253, -4.01], [-4.01, 5.671, -2.005], [-2.005, 7.088, -2.005], [0.0, 5.671, -2.005], [2.005, 7.088, -2.005], [2.005, 2.835, 0.0], [0.0, 9.924, 0.0], [-2.005, 2.835, 0.0], [0.0, 4.253, 0.0], [0.0, 0.0, 2.005], [-2.005, 7.088, 2.005], [0.0, 5.671, 2.005], [2.005, 7.088, 2.005], [-2.005, 8.506, 4.01], [0.0, 9.924, 4.01], [-2.005, 2.835, 4.01], [0.0, 4.253, 4.01], [0.0, 0.0, 6.015], [-2.005, 7.088, 6.015], [0.0, 5.671, 6.015], [2.005, 7.088, 6.015], [0.027, 9.914, 8.007], [-0.006, 4.238, 8.024], [-1.989, 8.518, 8.01], [2.013, 8.479, 8.021], [0.064, 11.323, 9.995], [-0.032, 5.677, 10.007], [2.039, 6.984, 9.97], [-2.005, 7.116, 10.008], [0.155, 9.846, 11.933], [2.055, 8.253, 12.028], [-1.931, 8.476, 12.059], [0.0, 4.282, 12.091], [-0.944, 5.568, 13.9], [-0.961, 10.173, 13.915], [2.998, 6.734, 13.98], [-0.974, 3.305, 14.028], [-0.985, 7.813, 14.076], [-2.855, 4.488, 14.129], [1.228, 5.584, 14.218], [-2.788, 6.75, 14.224], [1.239, 3.292, 14.292], [1.217, 7.817, 14.284], [-0.052, 11.262, 15.618], [-0.051, 6.689, 15.61], [-0.053, 8.991, 15.61], [-0.053, 2.184, 15.64], [-0.039, 4.461, 15.666], [-1.89, 5.583, 15.94], [2.114, 4.436, 15.96], [-1.898, 3.324, 15.974], [2.115, 6.751, 15.971], [-1.895, 7.82, 16.003], [0.872, 5.585, 17.369], [0.87, 3.31, 17.37], [-3.144, 6.708, 17.358], [0.864, 10.125, 17.354], [0.87, 7.86, 17.373], [3.038, 5.597, 17.667], [-0.978, 8.987, 17.669], [-0.984, 6.72, 17.668], [-0.983, 4.448, 17.663], [-0.986, 2.173, 17.678], [1.791, 4.458, 19.081], [-2.212, 7.854, 19.106], [-2.212, 5.583, 19.093], [-2.216, 3.303, 19.086], [1.792, 6.726, 19.103], [-0.047, 10.117, 19.37], [-0.055, 7.851, 19.375], [-0.049, 5.59, 19.378], [-0.055, 3.325, 19.38], [-0.057, 1.052, 19.369], [-1.289, 8.982, 20.804], [-1.29, 6.72, 20.809], [-1.292, 4.462, 20.796], [-1.283, 2.187, 20.822], [2.723, 5.582, 20.809], [0.874, 9.0, 21.094], [0.878, 6.718, 21.103], [0.87, 4.448, 21.093], [0.874, 2.19, 21.098], [-3.136, 5.589, 21.096], [-0.36, 7.866, 22.52], [-0.37, 5.564, 22.511], [-0.368, 3.312, 22.517], [-0.368, 1.063, 22.504], [-0.368, 10.14, 22.531], [1.798, 7.871, 22.839], [1.79, 5.579, 22.833], [1.792, 3.331, 22.818], [-2.204, 6.737, 22.834], [-2.224, 4.456, 22.812]]}}, {"contact_face": "(0001)", "contact_strains_percent": [1.2, -3.6], "area_angstrom2": 90.9, "formula": "As52Be167Ga52", "electron_barrier_eV": 0.19, "hole_barrier_eV": 1.04, "interface_energy_J_per_m2": 1.76, "k_mesh": [4, 4, 1], "largest_force_eV_per_angstrom": 0.073, "relaxation_settled": true, "thickest_mixed_layer_angstrom": 0.0, "contact_atoms": 167, "contact_atoms_over_3.6_angstrom_from_the_semiconductors": 126, "structure_from_the_learned_potential": {"lattice_angstrom": [[8.019, 5.671, 0.0], [-8.019, 5.671, 0.0], [3.168, 1.024, 40.718]], "species": ["Be", "Be", "Be", "Be", "Be", "Be", "Be", "Be", "Be", "Be", "Be", "Be", "Be", "Be", "Be", "Be", "Be", "Be", "Be", "Be", "Be", "Be", "Be", "Be", "Be", "Be", "Be", "Be", "Be", "Be", "Be", "Be", "Be", "Be", "Be", "Be", "Be", "Be", "Be", "Be", "Be", "Ga", "Ga", "Ga", "Ga", "As", "As", "As", "As", "As", "As", "As", "As", "Ga", "Ga", "Ga", "Ga", "Ga", "Ga", "Ga", "Ga", "As", "As", "As", "As", "Ga", "As", "Ga", "As", "Ga", "As", "Ga", "As", "Ga", "As", "Ga", "As", "Ga", "As", "Ga", "As", "Ga", "As", "Ga", "As", "Ga", "As", "Ga", "As", "Ga", "As", "Ga", "As", "Ga", "As", "Ga", "As", "Ga", "As", "Ga", "As", "Ga", "As", "Ga", "As", "Ga", "As", "Ga", "As", "Ga", "As", "Ga", "As", "Ga", "As", "Ga", "As", "Ga", "As", "Ga", "As", "As", "As", "As", "As", "Ga", "Ga", "Ga", "Ga", "Ga", "Ga", "Ga", "Ga", "As", "As", "As", "As", "As", "As", "As", "As", "Ga", "Ga", "Ga", "Ga", "Be", "Be", "Be", "Be", "Be", "Be", "Be", "Be", "Be", "Be", "Be", "Be", "Be", "Be", "Be", "Be", "Be", "Be", "Be", "Be", "Be", "Be", "Be", "Be", "Be", "Be", "Be", "Be", "Be", "Be", "Be", "Be", "Be", "Be", "Be", "Be", "Be", "Be", "Be", "Be", "Be", "Be", "Be", "Be", "Be", "Be", "Be", "Be", "Be", "Be", "Be", "Be", "Be", "Be", "Be", "Be", "Be", "Be", "Be", "Be", "Be", "Be", "Be", "Be", "Be", "Be", "Be", "Be", "Be", "Be", "Be", "Be", "Be", "Be", "Be", "Be", "Be", "Be", "Be", "Be", "Be", "Be", "Be", "Be", "Be", "Be", "Be", "Be", "Be", "Be", "Be", "Be", "Be", "Be", "Be", "Be", "Be", "Be", "Be", "Be", "Be", "Be", "Be", "Be", "Be", "Be", "Be", "Be", "Be", "Be", "Be", "Be", "Be", "Be", "Be", "Be", "Be", "Be", "Be", "Be", "Be", "Be", "Be", "Be", "Be", "Be"], "cartesian_positions_angstrom": [[2.011, 2.217, -15.9], [-1.42, 7.888, -15.883], [-2.575, 2.218, -15.882], [-0.25, 9.796, -15.864], [-3.745, 4.126, -15.864], [3.149, 7.874, -15.851], [-2.588, 6.015, -15.858], [0.875, 7.875, -15.852], [6.614, 6.016, -15.857], [-1.45, 4.133, -15.847], [5.476, 4.133, -15.848], [2.013, 9.794, -15.841], [-7.151, 6.024, -15.841], [-4.863, 6.024, -15.838], [-3.72, 7.919, -15.834], [-0.275, 2.249, -15.834], [-0.279, 5.978, -15.821], [4.304, 5.977, -15.82], [0.875, 4.088, -15.797], [3.148, 4.086, -15.796], [2.012, 5.938, -15.747], [-1.369, 9.197, -14.12], [-2.628, 3.527, -14.122], [-4.873, 7.359, -14.086], [0.874, 1.688, -14.086], [4.313, 7.29, -14.087], [-0.289, 7.29, -14.088], [-6.009, 5.495, -14.084], [-1.466, 1.629, -14.068], [-2.529, 7.301, -14.068], [-1.454, 5.448, -14.057], [5.476, 5.448, -14.057], [2.012, 7.278, -14.029], [0.908, 9.196, -14.032], [3.114, 9.196, -14.03], [4.466, 3.518, -14.026], [-0.445, 3.518, -14.024], [-0.26, 11.128, -13.966], [-3.737, 5.459, -13.965], [3.223, 5.425, -13.909], [0.797, 5.427, -13.906], [2.013, 2.525, -12.112], [-1.834, 2.772, -12.01], [-2.166, 8.444, -12.009], [2.009, 8.445, -12.0], [-3.884, 4.224, -12.009], [-0.112, 9.895, -12.008], [0.242, 4.23, -11.978], [3.784, 4.233, -11.979], [-2.026, 7.066, -10.033], [6.048, 7.068, -10.032], [-6.008, 7.017, -10.003], [2.011, 7.121, -9.995], [0.017, 5.716, -10.034], [4.006, 5.718, -10.033], [0.011, 11.332, -9.975], [-4.011, 5.66, -9.974], [2.007, 2.834, -8.026], [-2.021, 8.502, -8.012], [-1.983, 2.834, -8.011], [2.007, 8.527, -7.982], [0.008, 4.265, -8.05], [4.008, 4.264, -8.051], [-0.013, 9.898, -8.011], [-3.991, 4.226, -8.01], [-4.01, 5.671, -6.015], [2.005, 7.088, -6.015], [0.0, 0.0, -6.015], [-2.005, 7.088, -6.015], [0.0, 5.671, -6.015], [-2.005, 1.418, -6.015], [4.01, 5.671, -6.015], [2.005, 1.418, -6.015], [-2.005, 8.506, -4.01], [-4.01, 4.253, -4.01], [2.005, 2.835, -4.01], [0.0, 9.924, -4.01], [2.005, 8.506, -4.01], [0.0, 4.253, -4.01], [-2.005, 2.835, -4.01], [4.01, 4.253, -4.01], [-8.019, 5.671, -2.005], [-2.005, 7.088, -2.005], [4.01, 5.671, -2.005], [2.005, 1.418, -2.005], [-4.01, 5.671, -2.005], [2.005, 7.088, -2.005], [0.0, 5.671, -2.005], [6.015, 7.088, -2.005], [2.005, 2.835, 0.0], [0.0, 9.924, 0.0], [-2.005, 2.835, 0.0], [4.01, 4.253, 0.0], [-2.005, 8.506, 0.0], [-4.01, 4.253, 0.0], [2.005, 8.506, 0.0], [0.0, 4.253, 0.0], [4.01, 5.671, 2.005], [-6.015, 7.088, 2.005], [0.0, 5.671, 2.005], [-2.005, 1.418, 2.005], [0.0, 0.0, 2.005], [-2.005, 7.088, 2.005], [-4.01, 5.671, 2.005], [2.005, 7.088, 2.005], [-2.005, 2.835, 4.01], [4.01, 4.253, 4.01], [2.005, 8.506, 4.01], [0.0, 4.253, 4.01], [2.005, 2.835, 4.01], [0.0, 9.924, 4.01], [-2.005, 8.506, 4.01], [-4.01, 4.253, 4.01], [0.0, 5.671, 6.015], [-2.005, 1.418, 6.015], [-4.01, 5.671, 6.015], [2.005, 7.088, 6.015], [4.01, 5.671, 6.015], [-6.015, 7.088, 6.015], [0.0, 0.0, 6.015], [-2.005, 7.088, 6.015], [4.009, 4.216, 8.004], [-0.006, 4.248, 8.028], [0.003, 9.92, 8.029], [-4.01, 4.261, 8.047], [-1.99, 8.51, 8.002], [1.989, 2.84, 8.002], [-2.014, 2.833, 8.021], [2.011, 8.505, 8.02], [-4.009, 5.769, 9.985], [4.008, 5.598, 10.003], [-0.027, 11.351, 10.015], [0.025, 5.673, 10.017], [-6.057, 7.087, 10.014], [-1.958, 7.086, 10.016], [2.052, 7.032, 10.018], [5.962, 7.034, 10.022], [0.132, 9.88, 11.991], [-0.128, 4.199, 11.996], [-4.01, 4.416, 12.034], [4.013, 4.134, 12.016], [2.132, 8.39, 12.008], [-2.14, 2.722, 12.012], [-1.906, 8.404, 12.037], [1.914, 2.728, 12.037], [0.586, 10.838, 14.02], [4.035, 5.193, 14.014], [-0.534, 5.17, 14.021], [-5.127, 5.156, 14.054], [-2.843, 5.16, 14.057], [2.832, 7.063, 14.088], [5.239, 7.06, 14.089], [-1.716, 7.049, 14.102], [-6.255, 7.047, 14.104], [-0.596, 8.921, 14.124], [0.641, 3.252, 14.126], [0.607, 7.052, 14.122], [-0.552, 1.379, 14.13], [2.905, 3.263, 14.155], [-3.985, 7.045, 14.146], [-3.978, 3.196, 14.168], [-2.86, 8.931, 14.166], [6.315, 5.199, 14.194], [1.754, 5.2, 14.2], [-1.656, 3.232, 14.241], [1.712, 8.901, 14.246], [4.035, 6.471, 15.9], [-1.694, 4.561, 15.906], [1.743, 10.231, 15.906], [-3.984, 4.563, 15.912], [-0.554, 10.241, 15.921], [0.603, 4.571, 15.922], [-0.561, 6.457, 15.923], [0.61, 0.785, 15.924], [5.174, 4.572, 15.931], [2.895, 4.573, 15.93], [-5.127, 6.456, 15.927], [-2.844, 6.457, 15.927], [-3.986, 8.336, 15.936], [-0.524, 2.665, 15.942], [0.575, 8.336, 15.941], [1.736, 6.475, 15.952], [6.334, 6.474, 15.954], [2.885, 8.336, 15.963], [-2.831, 2.665, 15.967], [1.755, 2.661, 15.97], [-1.707, 8.333, 15.971], [-0.547, 5.145, 17.714], [-1.699, 7.034, 17.744], [-3.984, 7.032, 17.724], [2.893, 3.259, 17.726], [1.745, 5.147, 17.731], [0.593, 7.033, 17.73], [-0.552, 8.926, 17.722], [-2.842, 8.93, 17.726], [4.036, 5.153, 17.722], [2.887, 7.035, 17.736], [1.739, 8.922, 17.73], [6.327, 5.146, 17.732], [5.186, 7.034, 17.74], [-3.983, 3.252, 17.722], [-5.129, 5.14, 17.711], [0.599, 10.814, 17.715], [-0.54, 1.362, 17.732], [-1.686, 3.252, 17.731], [-2.837, 5.141, 17.712], [-6.269, 7.032, 17.745], [0.604, 3.255, 17.721], [-0.549, 6.45, 19.511], [-1.695, 8.342, 19.515], [-3.985, 8.341, 19.507], [2.89, 4.564, 19.516], [1.742, 6.452, 19.521], [0.596, 8.341, 19.508], [-0.547, 10.233, 19.516], [5.18, 4.564, 19.518], [4.036, 6.452, 19.514], [2.889, 8.341, 19.514], [1.744, 10.233, 19.504], [6.328, 6.451, 19.525], [-2.837, 2.669, 19.516], [-3.983, 4.558, 19.509], [-5.127, 6.448, 19.512], [0.6, 0.779, 19.515], [-0.545, 2.669, 19.51], [-1.693, 4.56, 19.506], [-2.84, 6.448, 19.514], [1.746, 2.672, 19.515], [0.597, 4.562, 19.511], [-0.552, 5.14, 21.292], [-1.695, 7.034, 21.298], [-3.981, 7.034, 21.294], [2.889, 3.254, 21.295], [1.741, 5.14, 21.302], [0.596, 7.032, 21.294], [-0.546, 8.924, 21.294], [-2.839, 8.924, 21.286], [4.035, 5.139, 21.306], [2.891, 7.028, 21.302], [1.748, 8.919, 21.285], [6.328, 5.138, 21.309], [5.182, 7.026, 21.313], [-3.982, 3.248, 21.293], [-5.123, 5.139, 21.291], [0.602, 10.81, 21.299], [-0.546, 1.357, 21.301], [-1.693, 3.247, 21.293], [-2.837, 5.137, 21.298], [-6.271, 7.031, 21.296], [0.596, 3.25, 21.286], [-0.556, 6.449, 23.078], [-1.692, 8.342, 23.065], [-3.987, 8.341, 23.063], [2.885, 4.565, 23.098], [1.737, 6.455, 23.084], [0.596, 8.346, 23.062], [-0.543, 10.236, 23.098], [5.18, 4.56, 23.118], [4.032, 6.44, 23.102], [2.888, 8.329, 23.075], [1.754, 10.231, 23.076], [6.329, 6.44, 23.103], [-2.839, 2.644, 23.07], [-3.978, 4.542, 23.089], [-5.122, 6.449, 23.078], [0.605, 0.784, 23.084], [-0.548, 2.658, 23.075], [-1.7, 4.541, 23.088], [-2.839, 6.452, 23.086], [1.745, 2.675, 23.063], [0.587, 4.56, 23.078]]}, "structure_relaxed_in_r2scan": {"lattice_angstrom": [[8.019, 5.671, 0.0], [-8.019, 5.671, 0.0], [3.177, 1.037, 40.66]], "species": ["Be", "Be", "Be", "Be", "Be", "Be", "Be", "Be", "Be", "Be", "Be", "Be", "Be", "Be", "Be", "Be", "Be", "Be", "Be", "Be", "Be", "Be", "Be", "Be", "Be", "Be", "Be", "Be", "Be", "Be", "Be", "Be", "Be", "Be", "Be", "Be", "Be", "Be", "Be", "Be", "Be", "Ga", "Ga", "Ga", "Ga", "As", "As", "As", "As", "As", "As", "As", "As", "Ga", "Ga", "Ga", "Ga", "Ga", "Ga", "Ga", "Ga", "As", "As", "As", "As", "Ga", "As", "Ga", "As", "Ga", "As", "Ga", "As", "Ga", "As", "Ga", "As", "Ga", "As", "Ga", "As", "Ga", "As", "Ga", "As", "Ga", "As", "Ga", "As", "Ga", "As", "Ga", "As", "Ga", "As", "Ga", "As", "Ga", "As", "Ga", "As", "Ga", "As", "Ga", "As", "Ga", "As", "Ga", "As", "Ga", "As", "Ga", "As", "Ga", "As", "Ga", "As", "Ga", "As", "Ga", "As", "As", "As", "As", "As", "Ga", "Ga", "Ga", "Ga", "Ga", "Ga", "Ga", "Ga", "As", "As", "As", "As", "As", "As", "As", "As", "Ga", "Ga", "Ga", "Ga", "Be", "Be", "Be", "Be", "Be", "Be", "Be", "Be", "Be", "Be", "Be", "Be", "Be", "Be", "Be", "Be", "Be", "Be", "Be", "Be", "Be", "Be", "Be", "Be", "Be", "Be", "Be", "Be", "Be", "Be", "Be", "Be", "Be", "Be", "Be", "Be", "Be", "Be", "Be", "Be", "Be", "Be", "Be", "Be", "Be", "Be", "Be", "Be", "Be", "Be", "Be", "Be", "Be", "Be", "Be", "Be", "Be", "Be", "Be", "Be", "Be", "Be", "Be", "Be", "Be", "Be", "Be", "Be", "Be", "Be", "Be", "Be", "Be", "Be", "Be", "Be", "Be", "Be", "Be", "Be", "Be", "Be", "Be", "Be", "Be", "Be", "Be", "Be", "Be", "Be", "Be", "Be", "Be", "Be", "Be", "Be", "Be", "Be", "Be", "Be", "Be", "Be", "Be", "Be", "Be", "Be", "Be", "Be", "Be", "Be", "Be", "Be", "Be", "Be", "Be", "Be", "Be", "Be", "Be", "Be", "Be", "Be", "Be", "Be", "Be", "Be"], "cartesian_positions_angstrom": [[2.008, 2.215, -15.866], [-1.432, 7.891, -15.855], [-2.576, 2.221, -15.853], [-0.254, 9.79, -15.84], [-3.751, 4.118, -15.84], [3.134, 7.865, -15.838], [-2.602, 6.023, -15.819], [0.875, 7.866, -15.838], [6.613, 6.02, -15.812], [-1.467, 4.136, -15.828], [5.478, 4.137, -15.826], [2.007, 9.806, -15.822], [-7.148, 6.027, -15.815], [-4.879, 6.027, -15.81], [-3.742, 7.927, -15.826], [-0.268, 2.256, -15.823], [-0.281, 5.968, -15.786], [4.297, 5.97, -15.789], [0.869, 4.084, -15.775], [3.143, 4.087, -15.773], [2.006, 5.933, -15.745], [-1.372, 9.206, -14.117], [-2.629, 3.539, -14.106], [-4.855, 7.348, -14.061], [0.851, 1.675, -14.065], [4.302, 7.28, -14.078], [-0.294, 7.278, -14.073], [-6.015, 5.491, -14.07], [-1.454, 1.636, -14.038], [-2.553, 7.306, -14.041], [-1.466, 5.461, -14.038], [5.475, 5.463, -14.037], [2.007, 7.266, -14.019], [0.906, 9.184, -14.05], [3.108, 9.183, -14.057], [4.457, 3.523, -14.046], [-0.446, 3.526, -14.047], [-0.254, 11.14, -13.934], [-3.749, 5.468, -13.938], [3.225, 5.436, -13.902], [0.792, 5.433, -13.903], [2.018, 2.521, -12.117], [-1.797, 2.787, -12.02], [-2.189, 8.456, -12.02], [2.009, 8.447, -12.026], [-3.883, 4.199, -11.982], [-0.119, 9.873, -11.978], [0.252, 4.237, -11.953], [3.785, 4.24, -11.95], [-2.025, 7.075, -10.022], [6.049, 7.081, -10.02], [-6.008, 7.024, -9.992], [2.011, 7.128, -9.992], [0.019, 5.727, -10.028], [4.009, 5.732, -10.028], [0.005, 11.345, -9.986], [-4.002, 5.673, -9.988], [2.009, 2.836, -8.033], [-2.02, 8.505, -8.025], [-1.983, 2.836, -8.022], [2.008, 8.532, -8.0], [0.01, 4.269, -8.039], [4.008, 4.27, -8.041], [-0.013, 9.907, -8.008], [-3.99, 4.236, -8.009], [-4.01, 5.671, -6.015], [2.005, 7.088, -6.015], [0.0, 0.0, -6.015], [-2.005, 7.088, -6.015], [0.0, 5.671, -6.015], [-2.005, 1.418, -6.015], [4.01, 5.671, -6.015], [2.005, 1.418, -6.015], [-2.005, 8.506, -4.01], [-4.01, 4.253, -4.01], [2.005, 2.835, -4.01], [0.0, 9.924, -4.01], [2.005, 8.506, -4.01], [0.0, 4.253, -4.01], [-2.005, 2.835, -4.01], [4.01, 4.253, -4.01], [-8.019, 5.671, -2.005], [-2.005, 7.088, -2.005], [4.01, 5.671, -2.005], [2.005, 1.418, -2.005], [-4.01, 5.671, -2.005], [2.005, 7.088, -2.005], [0.0, 5.671, -2.005], [6.015, 7.088, -2.005], [2.005, 2.835, 0.0], [0.0, 9.924, 0.0], [-2.005, 2.835, 0.0], [4.01, 4.253, 0.0], [-2.005, 8.506, 0.0], [-4.01, 4.253, 0.0], [2.005, 8.506, 0.0], [0.0, 4.253, 0.0], [4.01, 5.671, 2.005], [-6.015, 7.088, 2.005], [0.0, 5.671, 2.005], [-2.005, 1.418, 2.005], [0.0, 0.0, 2.005], [-2.005, 7.088, 2.005], [-4.01, 5.671, 2.005], [2.005, 7.088, 2.005], [-2.005, 2.835, 4.01], [4.01, 4.253, 4.01], [2.005, 8.506, 4.01], [0.0, 4.253, 4.01], [2.005, 2.835, 4.01], [0.0, 9.924, 4.01], [-2.005, 8.506, 4.01], [-4.01, 4.253, 4.01], [0.0, 5.671, 6.015], [-2.005, 1.418, 6.015], [-4.01, 5.671, 6.015], [2.005, 7.088, 6.015], [4.01, 5.671, 6.015], [-6.015, 7.088, 6.015], [0.0, 0.0, 6.015], [-2.005, 7.088, 6.015], [4.008, 4.206, 8.009], [-0.015, 4.24, 8.026], [0.01, 9.915, 8.03], [-4.014, 4.254, 8.039], [-1.984, 8.505, 8.018], [1.982, 2.834, 8.018], [-2.022, 2.817, 8.043], [2.013, 8.485, 8.045], [-4.012, 5.767, 9.98], [4.004, 5.567, 10.034], [-0.026, 11.33, 10.041], [0.009, 5.643, 10.042], [-6.064, 7.07, 10.005], [-1.961, 7.068, 10.004], [2.043, 6.992, 10.023], [5.954, 7.002, 10.022], [0.15, 9.812, 11.978], [-0.174, 4.12, 11.986], [-4.031, 4.381, 11.982], [4.015, 4.034, 12.033], [2.161, 8.365, 12.021], [-2.201, 2.698, 12.025], [-1.873, 8.336, 12.073], [1.877, 2.664, 12.077], [0.6, 10.851, 14.02], [4.036, 5.223, 14.016], [-0.541, 5.185, 14.014], [-5.132, 5.172, 14.048], [-2.833, 5.178, 14.074], [2.83, 7.07, 14.081], [5.243, 7.07, 14.079], [-1.724, 7.049, 14.102], [-6.253, 7.047, 14.106], [-0.584, 8.923, 14.152], [0.63, 3.258, 14.148], [0.586, 7.049, 14.143], [-0.524, 1.379, 14.152], [2.914, 3.278, 14.149], [-3.983, 7.05, 14.174], [-3.98, 3.201, 14.194], [-2.871, 8.95, 14.155], [6.32, 5.22, 14.191], [1.749, 5.224, 14.205], [-1.64, 3.238, 14.243], [1.704, 8.906, 14.252], [4.039, 6.499, 15.904], [-1.696, 4.568, 15.901], [1.753, 10.237, 15.902], [-3.983, 4.575, 15.902], [-0.553, 10.258, 15.909], [0.604, 4.588, 15.912], [-0.566, 6.478, 15.924], [0.619, 0.803, 15.932], [5.176, 4.592, 15.915], [2.896, 4.594, 15.912], [-5.124, 6.471, 15.927], [-2.844, 6.473, 15.935], [-3.985, 8.345, 15.929], [-0.517, 2.673, 15.942], [0.569, 8.344, 15.937], [1.736, 6.495, 15.947], [6.333, 6.494, 15.943], [2.891, 8.351, 15.966], [-2.834, 2.683, 15.966], [1.762, 2.679, 15.959], [-1.711, 8.351, 15.96], [-0.55, 5.159, 17.69], [-1.702, 7.055, 17.725], [-3.981, 7.052, 17.724], [2.898, 3.273, 17.71], [1.745, 5.163, 17.721], [0.594, 7.049, 17.726], [-0.552, 8.938, 17.708], [-2.846, 8.941, 17.707], [4.035, 5.17, 17.694], [2.883, 7.05, 17.721], [1.735, 8.932, 17.714], [6.328, 5.163, 17.717], [5.188, 7.051, 17.723], [-3.986, 3.265, 17.711], [-5.134, 5.156, 17.693], [0.603, 10.828, 17.693], [-0.54, 1.375, 17.727], [-1.68, 3.263, 17.717], [-2.831, 5.155, 17.701], [-6.271, 7.053, 17.727], [0.601, 3.267, 17.706], [-0.548, 6.463, 19.496], [-1.697, 8.353, 19.492], [-3.981, 8.352, 19.486], [2.89, 4.575, 19.494], [1.742, 6.466, 19.509], [0.596, 8.35, 19.488], [-0.548, 10.245, 19.495], [5.183, 4.574, 19.502], [4.036, 6.464, 19.496], [2.888, 8.348, 19.5], [1.75, 10.238, 19.491], [6.328, 6.464, 19.508], [-2.836, 2.677, 19.495], [-3.981, 4.57, 19.493], [-5.128, 6.463, 19.498], [0.604, 0.793, 19.502], [-0.542, 2.676, 19.495], [-1.693, 4.567, 19.492], [-2.838, 6.464, 19.502], [1.75, 2.682, 19.494], [0.601, 4.573, 19.495], [-0.553, 5.154, 21.269], [-1.697, 7.055, 21.282], [-3.978, 7.055, 21.278], [2.891, 3.271, 21.27], [1.739, 5.159, 21.285], [0.598, 7.053, 21.282], [-0.546, 8.941, 21.268], [-2.838, 8.937, 21.26], [4.034, 5.156, 21.279], [2.89, 7.043, 21.286], [1.743, 8.932, 21.264], [6.331, 5.155, 21.286], [5.183, 7.041, 21.294], [-3.982, 3.262, 21.266], [-5.124, 5.155, 21.271], [0.606, 10.829, 21.278], [-0.545, 1.371, 21.286], [-1.695, 3.26, 21.269], [-2.835, 5.156, 21.281], [-6.274, 7.052, 21.284], [0.598, 3.262, 21.262], [-0.55, 6.462, 23.062], [-1.694, 8.358, 23.036], [-3.979, 8.358, 23.034], [2.883, 4.582, 23.065], [1.738, 6.469, 23.07], [0.595, 8.357, 23.042], [-0.537, 10.252, 23.066], [5.184, 4.576, 23.099], [4.03, 6.454, 23.078], [2.888, 8.341, 23.051], [1.756, 10.239, 23.052], [6.334, 6.457, 23.083], [-2.838, 2.652, 23.05], [-3.968, 4.554, 23.062], [-5.118, 6.463, 23.064], [0.607, 0.797, 23.068], [-0.545, 2.671, 23.049], [-1.705, 4.553, 23.06], [-2.838, 6.47, 23.062], [1.751, 2.688, 23.044], [0.594, 4.57, 23.055]]}}, {"contact_face": "(10-10)", "contact_strains_percent": [3.9, -1.3], "area_angstrom2": 90.9, "formula": "As52Be154Ga52", "electron_barrier_eV": 0.59, "hole_barrier_eV": 0.64, "interface_energy_J_per_m2": 1.79, "k_mesh": [4, 4, 1], "largest_force_eV_per_angstrom": 0.105, "relaxation_settled": true, "thickest_mixed_layer_angstrom": 0.0, "contact_atoms": 154, "contact_atoms_over_3.6_angstrom_from_the_semiconductors": 114, "structure_from_the_learned_potential": {"lattice_angstrom": [[8.019, 5.671, 0.0], [-8.019, 5.671, 0.0], [-0.776, 3.517, 40.396]], "species": ["Be", "Be", "Be", "Be", "Be", "Be", "Be", "Be", "Be", "Be", "Be", "Be", "Be", "Be", "Be", "Be", "Be", "Be", "Be", "Be", "Be", "Be", "Be", "Be", "Be", "Be", "Be", "Be", "Be", "Be", "Be", "Be", "Be", "Be", "Be", "Be", "Be", "Be", "Be", "Be", "Be", "Be", "Be", "Be", "Ga", "As", "Ga", "Ga", "Ga", "As", "As", "As", "As", "As", "As", "As", "Ga", "Ga", "Ga", "Ga", "Ga", "Ga", "Ga", "Ga", "As", "As", "As", "As", "Ga", "As", "Ga", "As", "Ga", "As", "Ga", "As", "Ga", "As", "Ga", "As", "Ga", "As", "Ga", "As", "Ga", "As", "Ga", "As", "Ga", "As", "Ga", "As", "Ga", "As", "Ga", "As", "Ga", "As", "Ga", "As", "Ga", "As", "Ga", "As", "Ga", "As", "Ga", "As", "Ga", "As", "Ga", "As", "Ga", "As", "Ga", "As", "Ga", "As", "Ga", "As", "Ga", "As", "Ga", "As", "As", "As", "As", "As", "Ga", "Ga", "Ga", "Ga", "Ga", "Ga", "Ga", "Ga", "As", "As", "As", "As", "As", "As", "As", "Ga", "Ga", "Ga", "As", "Ga", "Be", "Be", "Be", "Be", "Be", "Be", "Be", "Be", "Be", "Be", "Be", "Be", "Be", "Be", "Be", "Be", "Be", "Be", "Be", "Be", "Be", "Be", "Be", "Be", "Be", "Be", "Be", "Be", "Be", "Be", "Be", "Be", "Be", "Be", "Be", "Be", "Be", "Be", "Be", "Be", "Be", "Be", "Be", "Be", "Be", "Be", "Be", "Be", "Be", "Be", "Be", "Be", "Be", "Be", "Be", "Be", "Be", "Be", "Be", "Be", "Be", "Be", "Be", "Be", "Be", "Be", "Be", "Be", "Be", "Be", "Be", "Be", "Be", "Be", "Be", "Be", "Be", "Be", "Be", "Be", "Be", "Be", "Be", "Be", "Be", "Be", "Be", "Be", "Be", "Be", "Be", "Be", "Be", "Be", "Be", "Be", "Be", "Be", "Be", "Be", "Be", "Be", "Be", "Be", "Be", "Be", "Be", "Be", "Be", "Be"], "cartesian_positions_angstrom": [[-5.421, 5.432, -16.634], [-3.234, 5.933, -16.621], [-1.79, 10.063, -16.606], [-1.039, 6.457, -16.604], [4.052, 3.893, -16.607], [1.869, 3.363, -16.609], [-0.325, 2.844, -16.601], [3.316, 7.483, -16.576], [0.42, 10.588, -16.566], [1.141, 6.977, -16.565], [-2.524, 2.309, -16.56], [-2.523, 7.984, -16.0], [1.158, 1.312, -15.963], [-4.693, 7.495, -15.963], [-0.326, 8.526, -15.916], [6.975, 6.446, -15.912], [1.868, 9.054, -15.902], [-3.965, 3.883, -15.915], [-1.784, 4.388, -15.913], [0.408, 4.909, -15.905], [4.774, 5.927, -15.89], [2.595, 5.415, -15.842], [-6.471, 5.207, -14.664], [5.156, 4.108, -14.655], [0.04, 6.724, -14.646], [-2.148, 6.2, -14.66], [-4.326, 5.723, -14.654], [0.781, 3.082, -14.656], [2.953, 3.589, -14.635], [-1.409, 2.563, -14.616], [4.386, 7.719, -14.613], [-0.694, 10.357, -14.508], [2.222, 7.223, -14.47], [-1.462, 8.198, -14.105], [-5.779, 7.209, -14.044], [-3.558, 7.724, -14.014], [0.061, 1.059, -13.988], [5.893, 6.25, -13.976], [0.769, 8.789, -13.971], [-0.689, 4.681, -13.993], [2.998, 9.346, -13.973], [-2.905, 4.182, -13.972], [1.41, 5.143, -13.89], [3.706, 5.627, -13.852], [-1.847, 2.557, -12.219], [-0.158, 9.922, -12.178], [2.068, 2.834, -12.133], [2.002, 8.313, -12.047], [-2.247, 8.549, -11.982], [-3.904, 4.021, -11.952], [0.072, 4.26, -11.958], [3.922, 4.471, -11.93], [-5.974, 7.079, -10.095], [6.077, 7.051, -10.042], [-2.052, 7.096, -10.034], [1.966, 7.088, -9.977], [0.067, 11.338, -10.038], [-4.005, 5.646, -10.055], [-0.045, 5.697, -10.004], [4.011, 5.74, -9.907], [2.003, 2.809, -8.044], [-1.979, 2.831, -8.031], [-2.019, 8.499, -8.016], [2.006, 8.543, -7.991], [-0.005, 9.917, -8.038], [-3.993, 4.244, -8.033], [0.008, 4.254, -8.021], [4.0, 4.242, -7.99], [-4.01, 5.671, -6.015], [2.005, 7.088, -6.015], [0.0, 0.0, -6.015], [-2.005, 7.088, -6.015], [0.0, 5.671, -6.015], [-2.005, 1.418, -6.015], [4.01, 5.671, -6.015], [2.005, 1.418, -6.015], [-2.005, 8.506, -4.01], [-4.01, 4.253, -4.01], [2.005, 2.835, -4.01], [0.0, 9.924, -4.01], [2.005, 8.506, -4.01], [0.0, 4.253, -4.01], [-2.005, 2.835, -4.01], [4.01, 4.253, -4.01], [-8.019, 5.671, -2.005], [-2.005, 7.088, -2.005], [4.01, 5.671, -2.005], [2.005, 1.418, -2.005], [-4.01, 5.671, -2.005], [2.005, 7.088, -2.005], [0.0, 5.671, -2.005], [6.015, 7.088, -2.005], [2.005, 2.835, 0.0], [0.0, 9.924, 0.0], [-2.005, 2.835, 0.0], [4.01, 4.253, 0.0], [-2.005, 8.506, 0.0], [-4.01, 4.253, 0.0], [2.005, 8.506, 0.0], [0.0, 4.253, 0.0], [4.01, 5.671, 2.005], [-6.015, 7.088, 2.005], [0.0, 5.671, 2.005], [-2.005, 1.418, 2.005], [0.0, 0.0, 2.005], [-2.005, 7.088, 2.005], [-4.01, 5.671, 2.005], [2.005, 7.088, 2.005], [-2.005, 2.835, 4.01], [4.01, 4.253, 4.01], [2.005, 8.506, 4.01], [0.0, 4.253, 4.01], [2.005, 2.835, 4.01], [0.0, 9.924, 4.01], [-2.005, 8.506, 4.01], [-4.01, 4.253, 4.01], [0.0, 5.671, 6.015], [-2.005, 1.418, 6.015], [-4.01, 5.671, 6.015], [2.005, 7.088, 6.015], [4.01, 5.671, 6.015], [-6.015, 7.088, 6.015], [0.0, 0.0, 6.015], [-2.005, 7.088, 6.015], [-4.02, 4.242, 7.99], [0.004, 9.921, 8.02], [4.024, 4.248, 8.038], [-0.011, 4.244, 8.036], [2.003, 2.876, 7.988], [-2.024, 2.822, 8.02], [-1.985, 8.501, 8.031], [2.003, 8.48, 8.044], [-4.019, 5.74, 9.906], [-0.053, 11.361, 10.001], [0.063, 5.672, 10.028], [4.015, 5.652, 10.063], [-6.067, 7.083, 9.963], [5.971, 7.103, 10.051], [-1.952, 7.049, 10.046], [2.042, 7.077, 10.094], [-4.113, 4.463, 11.919], [0.07, 9.916, 11.956], [4.089, 4.01, 11.957], [-2.247, 2.906, 11.997], [1.98, 2.64, 12.027], [2.069, 8.488, 12.14], [-0.159, 4.302, 12.201], [-1.859, 8.223, 12.222], [-4.355, 5.556, 13.858], [-6.649, 5.065, 13.886], [5.082, 4.093, 13.979], [-0.732, 10.266, 13.991], [2.962, 3.59, 13.976], [0.724, 3.034, 13.955], [-2.176, 6.156, 13.981], [0.012, 6.618, 13.961], [4.423, 7.639, 14.007], [2.208, 7.122, 14.029], [-1.505, 2.436, 14.11], [-5.839, 7.145, 14.468], [-0.743, 4.591, 14.545], [-3.673, 7.636, 14.618], [-1.448, 8.139, 14.604], [2.911, 9.17, 14.631], [0.742, 8.661, 14.643], [3.656, 5.638, 14.648], [0.001, 0.972, 14.644], [5.833, 6.112, 14.671], [-2.906, 4.018, 14.654], [1.515, 5.117, 14.667], [-5.472, 5.325, 15.837], [-3.29, 5.836, 15.888], [0.362, 10.491, 15.903], [-1.826, 9.971, 15.917], [1.823, 3.291, 15.9], [4.011, 3.794, 15.916], [-1.084, 6.356, 15.907], [-0.369, 2.767, 15.918], [3.283, 7.404, 15.961], [1.11, 6.889, 15.949], [-2.566, 2.225, 16.0], [-2.563, 7.89, 16.56], [0.378, 4.828, 16.568], [1.1, 1.219, 16.567], [-4.745, 7.393, 16.577], [1.825, 8.943, 16.602], [-0.364, 8.425, 16.595], [-4.012, 3.802, 16.604], [6.94, 6.371, 16.609], [-1.831, 4.302, 16.607], [4.746, 5.845, 16.623], [2.557, 5.343, 16.635], [4.37, 7.66, 17.924], [-0.723, 10.227, 17.903], [-1.461, 2.503, 17.924], [2.187, 7.144, 17.936], [-6.559, 5.085, 17.882], [0.724, 3.019, 17.886], [-4.377, 5.597, 17.889], [2.917, 3.524, 17.894], [-2.187, 6.106, 17.898], [5.105, 4.037, 17.902], [-0.001, 6.62, 17.897], [5.84, 6.108, 18.566], [0.728, 8.687, 18.566], [0.006, 0.952, 18.567], [3.649, 5.589, 18.571], [2.914, 9.212, 18.568], [-5.832, 7.14, 18.54], [-2.915, 4.053, 18.574], [-3.648, 7.647, 18.557], [-0.73, 4.564, 18.555], [-1.456, 8.165, 18.548], [1.461, 5.075, 18.564], [-2.552, 2.243, 19.875], [0.364, 10.488, 19.871], [-0.364, 2.758, 19.864], [3.28, 7.403, 19.872], [-5.47, 5.338, 19.862], [1.82, 3.266, 19.858], [-3.283, 5.851, 19.874], [4.01, 3.78, 19.862], [-1.095, 6.365, 19.86], [-1.82, 9.968, 19.868], [1.09, 6.882, 19.871], [6.929, 6.367, 20.536], [1.822, 8.951, 20.538], [1.093, 1.206, 20.531], [4.741, 5.847, 20.52], [-4.01, 3.797, 20.531], [-4.739, 7.391, 20.527], [-1.822, 4.305, 20.537], [-2.55, 7.905, 20.522], [0.364, 4.818, 20.517], [-0.363, 8.428, 20.532], [2.551, 5.334, 20.522], [-1.461, 2.5, 21.846], [-6.565, 5.079, 21.855], [0.728, 3.009, 21.822], [4.372, 7.66, 21.822], [-4.382, 5.588, 21.839], [2.916, 3.521, 21.821], [-2.189, 6.102, 21.844], [5.105, 4.042, 21.829], [-0.005, 6.62, 21.828], [-0.727, 10.23, 21.836], [2.182, 7.147, 21.827], [-0.006, 0.956, 22.512], [2.913, 9.208, 22.507], [-5.832, 7.133, 22.5], [5.828, 6.111, 22.476], [-2.916, 4.044, 22.5], [-3.644, 7.646, 22.494], [-0.73, 4.556, 22.494], [-1.453, 8.165, 22.49], [1.457, 5.078, 22.456], [0.731, 8.694, 22.515], [3.639, 5.595, 22.47]]}, "structure_relaxed_in_r2scan": {"lattice_angstrom": [[8.019, 5.671, 0.0], [-8.019, 5.671, 0.0], [-0.767, 3.538, 40.402]], "species": ["Be", "Be", "Be", "Be", "Be", "Be", "Be", "Be", "Be", "Be", "Be", "Be", "Be", "Be", "Be", "Be", "Be", "Be", "Be", "Be", "Be", "Be", "Be", "Be", "Be", "Be", "Be", "Be", "Be", "Be", "Be", "Be", "Be", "Be", "Be", "Be", "Be", "Be", "Be", "Be", "Be", "Be", "Be", "Be", "Ga", "As", "Ga", "Ga", "Ga", "As", "As", "As", "As", "As", "As", "As", "Ga", "Ga", "Ga", "Ga", "Ga", "Ga", "Ga", "Ga", "As", "As", "As", "As", "Ga", "As", "Ga", "As", "Ga", "As", "Ga", "As", "Ga", "As", "Ga", "As", "Ga", "As", "Ga", "As", "Ga", "As", "Ga", "As", "Ga", "As", "Ga", "As", "Ga", "As", "Ga", "As", "Ga", "As", "Ga", "As", "Ga", "As", "Ga", "As", "Ga", "As", "Ga", "As", "Ga", "As", "Ga", "As", "Ga", "As", "Ga", "As", "Ga", "As", "Ga", "As", "Ga", "As", "Ga", "As", "As", "As", "As", "As", "Ga", "Ga", "Ga", "Ga", "Ga", "Ga", "Ga", "Ga", "As", "As", "As", "As", "As", "As", "As", "Ga", "Ga", "Ga", "As", "Ga", "Be", "Be", "Be", "Be", "Be", "Be", "Be", "Be", "Be", "Be", "Be", "Be", "Be", "Be", "Be", "Be", "Be", "Be", "Be", "Be", "Be", "Be", "Be", "Be", "Be", "Be", "Be", "Be", "Be", "Be", "Be", "Be", "Be", "Be", "Be", "Be", "Be", "Be", "Be", "Be", "Be", "Be", "Be", "Be", "Be", "Be", "Be", "Be", "Be", "Be", "Be", "Be", "Be", "Be", "Be", "Be", "Be", "Be", "Be", "Be", "Be", "Be", "Be", "Be", "Be", "Be", "Be", "Be", "Be", "Be", "Be", "Be", "Be", "Be", "Be", "Be", "Be", "Be", "Be", "Be", "Be", "Be", "Be", "Be", "Be", "Be", "Be", "Be", "Be", "Be", "Be", "Be", "Be", "Be", "Be", "Be", "Be", "Be", "Be", "Be", "Be", "Be", "Be", "Be", "Be", "Be", "Be", "Be", "Be", "Be"], "cartesian_positions_angstrom": [[-5.438, 5.41, -16.651], [-3.244, 5.912, -16.639], [-1.805, 10.026, -16.62], [-1.047, 6.432, -16.614], [4.032, 3.848, -16.621], [1.85, 3.33, -16.606], [-0.328, 2.823, -16.612], [3.317, 7.466, -16.552], [0.417, 10.566, -16.596], [1.123, 6.948, -16.556], [-2.539, 2.286, -16.54], [-2.532, 7.949, -16.006], [1.148, 1.288, -15.943], [-4.712, 7.463, -15.969], [-0.332, 8.488, -15.916], [6.973, 6.432, -15.878], [1.84, 9.035, -15.879], [-3.989, 3.868, -15.903], [-1.796, 4.367, -15.895], [0.392, 4.886, -15.895], [4.77, 5.894, -15.867], [2.599, 5.387, -15.829], [-6.478, 5.184, -14.694], [5.114, 4.057, -14.721], [0.008, 6.703, -14.648], [-2.159, 6.171, -14.688], [-4.33, 5.721, -14.68], [0.754, 3.074, -14.674], [2.934, 3.57, -14.672], [-1.401, 2.533, -14.576], [4.381, 7.708, -14.601], [-0.735, 10.299, -14.651], [2.208, 7.204, -14.443], [-1.493, 8.156, -14.115], [-5.777, 7.191, -14.033], [-3.56, 7.704, -14.04], [0.057, 1.001, -13.922], [5.905, 6.175, -13.919], [0.738, 8.79, -13.874], [-0.706, 4.67, -13.996], [2.986, 9.396, -13.972], [-2.909, 4.191, -13.982], [1.391, 5.124, -13.912], [3.676, 5.622, -13.838], [-1.79, 2.591, -12.181], [-0.3, 10.241, -12.342], [2.072, 2.755, -12.109], [2.223, 8.112, -12.136], [-2.313, 8.66, -12.055], [-3.86, 3.987, -11.923], [0.107, 4.254, -11.94], [3.828, 4.495, -11.886], [-5.946, 7.08, -10.032], [6.085, 7.042, -10.02], [-2.013, 7.161, -10.084], [1.966, 7.115, -9.952], [0.094, 11.349, -10.018], [-3.963, 5.668, -10.062], [-0.035, 5.718, -10.01], [4.001, 5.749, -9.879], [2.011, 2.828, -8.023], [-1.967, 2.836, -8.029], [-2.009, 8.487, -8.027], [2.02, 8.57, -7.985], [-0.004, 9.915, -8.033], [-3.969, 4.263, -8.035], [0.012, 4.271, -8.022], [4.016, 4.243, -7.973], [-4.01, 5.671, -6.015], [2.005, 7.088, -6.015], [0.0, 0.0, -6.015], [-2.005, 7.088, -6.015], [0.0, 5.671, -6.015], [-2.005, 1.418, -6.015], [4.01, 5.671, -6.015], [2.005, 1.418, -6.015], [-2.005, 8.506, -4.01], [-4.01, 4.253, -4.01], [2.005, 2.835, -4.01], [0.0, 9.924, -4.01], [2.005, 8.506, -4.01], [0.0, 4.253, -4.01], [-2.005, 2.835, -4.01], [4.01, 4.253, -4.01], [-8.019, 5.671, -2.005], [-2.005, 7.088, -2.005], [4.01, 5.671, -2.005], [2.005, 1.418, -2.005], [-4.01, 5.671, -2.005], [2.005, 7.088, -2.005], [0.0, 5.671, -2.005], [6.015, 7.088, -2.005], [2.005, 2.835, 0.0], [0.0, 9.924, 0.0], [-2.005, 2.835, 0.0], [4.01, 4.253, 0.0], [-2.005, 8.506, 0.0], [-4.01, 4.253, 0.0], [2.005, 8.506, 0.0], [0.0, 4.253, 0.0], [4.01, 5.671, 2.005], [-6.015, 7.088, 2.005], [0.0, 5.671, 2.005], [-2.005, 1.418, 2.005], [0.0, 0.0, 2.005], [-2.005, 7.088, 2.005], [-4.01, 5.671, 2.005], [2.005, 7.088, 2.005], [-2.005, 2.835, 4.01], [4.01, 4.253, 4.01], [2.005, 8.506, 4.01], [0.0, 4.253, 4.01], [2.005, 2.835, 4.01], [0.0, 9.924, 4.01], [-2.005, 8.506, 4.01], [-4.01, 4.253, 4.01], [0.0, 5.671, 6.015], [-2.005, 1.418, 6.015], [-4.01, 5.671, 6.015], [2.005, 7.088, 6.015], [4.01, 5.671, 6.015], [-6.015, 7.088, 6.015], [0.0, 0.0, 6.015], [-2.005, 7.088, 6.015], [-3.997, 4.242, 7.973], [0.013, 9.933, 8.019], [4.053, 4.263, 8.039], [-0.001, 4.241, 8.03], [2.024, 2.897, 7.983], [-2.007, 2.809, 8.029], [-1.968, 8.501, 8.032], [2.017, 8.5, 8.023], [-4.013, 5.737, 9.887], [-0.036, 11.381, 10.002], [0.101, 5.681, 10.007], [4.061, 5.658, 10.075], [-6.052, 7.095, 9.934], [6.011, 7.154, 10.086], [-1.933, 7.04, 10.031], [2.082, 7.075, 10.03], [-4.164, 4.467, 11.89], [0.126, 9.913, 11.932], [4.127, 3.948, 11.916], [-2.25, 2.994, 12.06], [2.163, 2.421, 12.119], [2.092, 8.412, 12.109], [-0.259, 4.6, 12.342], [-1.778, 8.273, 12.183], [-4.38, 5.562, 13.843], [-6.669, 5.056, 13.907], [5.074, 4.107, 13.978], [-0.746, 10.267, 13.99], [2.953, 3.652, 13.969], [0.693, 3.047, 13.868], [-2.168, 6.098, 13.932], [0.003, 6.6, 13.903], [4.41, 7.629, 14.032], [2.208, 7.122, 14.024], [-1.539, 2.407, 14.12], [-5.857, 7.139, 14.443], [-0.787, 4.549, 14.65], [-3.677, 7.632, 14.598], [-1.452, 8.124, 14.568], [2.898, 9.166, 14.657], [0.716, 8.666, 14.656], [3.646, 5.655, 14.662], [-0.032, 0.956, 14.64], [5.818, 6.099, 14.689], [-2.95, 3.981, 14.706], [1.494, 5.111, 14.673], [-5.466, 5.313, 15.823], [-3.296, 5.818, 15.863], [0.352, 10.486, 15.89], [-1.837, 9.968, 15.895], [1.798, 3.29, 15.866], [3.992, 3.792, 15.9], [-1.082, 6.355, 15.871], [-0.375, 2.743, 15.911], [3.26, 7.389, 15.973], [1.107, 6.885, 15.93], [-2.581, 2.208, 15.996], [-2.58, 7.878, 16.541], [0.372, 4.822, 16.584], [1.081, 1.204, 16.551], [-4.746, 7.386, 16.548], [1.807, 8.927, 16.593], [-0.364, 8.417, 16.591], [-4.035, 3.773, 16.615], [6.928, 6.359, 16.607], [-1.848, 4.28, 16.614], [4.736, 5.84, 16.628], [2.539, 5.338, 16.636], [4.363, 7.649, 17.937], [-0.735, 10.217, 17.897], [-1.474, 2.48, 17.927], [2.175, 7.137, 17.929], [-6.566, 5.068, 17.87], [0.718, 3.004, 17.877], [-4.378, 5.584, 17.879], [2.906, 3.518, 17.886], [-2.186, 6.098, 17.889], [5.09, 4.025, 17.886], [-0.006, 6.614, 17.892], [5.825, 6.09, 18.564], [0.716, 8.676, 18.565], [-0.004, 0.941, 18.563], [3.64, 5.581, 18.557], [2.906, 9.202, 18.567], [-5.84, 7.126, 18.521], [-2.924, 4.041, 18.57], [-3.655, 7.633, 18.544], [-0.738, 4.552, 18.547], [-1.465, 8.155, 18.526], [1.445, 5.066, 18.565], [-2.556, 2.233, 19.877], [0.354, 10.475, 19.873], [-0.374, 2.747, 19.866], [3.27, 7.393, 19.879], [-5.47, 5.328, 19.864], [1.814, 3.254, 19.852], [-3.286, 5.837, 19.881], [4.005, 3.768, 19.854], [-1.096, 6.354, 19.851], [-1.825, 9.953, 19.868], [1.09, 6.879, 19.874], [6.917, 6.354, 20.527], [1.819, 8.944, 20.542], [1.084, 1.193, 20.528], [4.733, 5.836, 20.517], [-4.018, 3.788, 20.525], [-4.744, 7.382, 20.523], [-1.829, 4.294, 20.547], [-2.557, 7.89, 20.522], [0.361, 4.811, 20.517], [-0.368, 8.418, 20.529], [2.543, 5.322, 20.515], [-1.464, 2.491, 21.848], [-6.568, 5.07, 21.874], [0.722, 3.005, 21.818], [4.369, 7.647, 21.829], [-4.38, 5.579, 21.849], [2.915, 3.518, 21.826], [-2.186, 6.098, 21.863], [5.099, 4.022, 21.828], [-0.011, 6.613, 21.83], [-0.732, 10.218, 21.838], [2.176, 7.136, 21.831], [-0.008, 0.944, 22.517], [2.914, 9.199, 22.517], [-5.84, 7.127, 22.501], [5.818, 6.086, 22.47], [-2.913, 4.042, 22.51], [-3.654, 7.634, 22.51], [-0.73, 4.553, 22.501], [-1.459, 8.157, 22.499], [1.449, 5.071, 22.458], [0.727, 8.683, 22.525], [3.634, 5.58, 22.458]]}}], "notes_on_the_results": {"notes": ["at electron barriers under 0.23 eV the Fermi level is inside r²SCAN's own conduction band, whose electrons may hold the barrier up", "the search could add or remove atoms at the chemical potentials given, as if from a reservoir, and the interface energy includes what that gained; had the two crystals been their only source, with pure elements left over, the same cells would give 1.75 J/m², or less if those elements reacted in turn", "the calculated gap is 0.2 to 0.4 eV narrower than the measured one"]}, "run_times": ["structure search with the learned potential PET-MAD, 5 runs (131 to 271 atoms): 768 to 1,457 s each on 16 vCPUs (AMD EPYC).", "r²SCAN relaxation in our DFT code, 4 runs (131 to 271 atoms): 106 to 516 s each on 16 vCPUs (AMD EPYC, Intel Xeon).", "r²SCAN single point in our DFT code (264 atoms): 430 s on 60 vCPUs (AMD EPYC).", "r²SCAN single point in our DFT code (131 atoms): 134 s on 16 vCPUs (Intel Xeon).", "r²SCAN single point in our DFT code, 2 runs (258 to 271 atoms): 196 to 279 s each on 60 vCPUs (AMD EPYC)."]}